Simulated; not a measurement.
{"formula": "ZrPdCuIn", "space_group": "F-43m", "property": "optical response and colour of a metal", "method": {"name": "r²SCAN", "program": "dft", "known_error": "In our tests on 21 metals, its reflectance near 633 nm missed the measured one by 4 percentage points in the median, but by 19 to 28 in copper, TiN and AuAl₂, and in an earlier test by 38 in VN."}, "notes": ["The spectrum is that of independent particles, without local fields or spin–orbit coupling. The free electrons' damping isn't calculated, but taken as 0.1 eV. The transitions between bands are smeared by 0.1 eV, and their lifetimes, which would smooth peaks and dips, are left out.", "A reflectance is a flat surface's at normal incidence, and the colour is that of its mirror reflection in daylight. They and ε are means over polarisations. The film is free-standing and has that mean ε, and the sunlight is AM1.5G. The sphere is far smaller than the wavelength, and a value for a range is a mean over photon energy. The dip is the lowest clear local minimum from 390 to 750 nm, and its place is only rough.", "r²SCAN puts the filled d bands of Cu too high, so any transitions from them begin too low, in a true metal by some tenths of an eV.", "The lowest plasmon is taken as the first energy at which ε₁ rises through zero with an ε₂ under 2, or under 5 if that zero is sharp. The strongest peak of energy loss can lie far higher. Over 8 eV ε₁ often grazes zero, so the plasmon can be many eV wide, and another zero could have counted. Its energy hasn't been tested against measurement."], "structure": {"cell": {"a": 6.493}, "sites": [["Zr", "4a", 0, 0, 0], ["Pd", "4c", 0.25, 0.25, 0.25], ["Cu", "4d", 0.75, 0.75, 0.75], ["In", "4b", 0.5, 0.5, 0.5]], "relaxed_in": "r²SCAN", "starting_structure": "a calculated one from the Alexandria database"}, "values": {"unscreened_plasma_energy_of_free_electrons_eV": 3.87, "lowest_plasmon_eV": 13.29, "interband_onset_eV": 0.36, "reflectance_percent": {"450 nm": 39, "550 nm": 39, "633 nm": 48, "650 nm": 50}, "permittivity_at_633_nm": {"ε1": -0.48, "ε2": 14}, "dip_in_reflectance": {"wavelength_nm": 430, "reflectance_percent": 37}, "interband_ε2": {"0.5 eV": 12, "0.75 eV": 27, "1 eV": 32, "1.25 eV": 28, "1.5 eV": 23, "2 eV": 13, "3 eV": 11, "5 eV": 14}, "plasmonic_quality_−ε1/ε2_at_633_nm": 0.04, "colour_CIELAB": {"L*": 70, "a*": 6, "b*": 2, "C*": 6}, "sunlight_absorbed_by_an_opaque_piece_percent": 50, "daylight_through_a_10_nm_film_percent": 37, "absorption_of_a_small_sphere_in_water_um2_per_um3": {"400 to 700 nm": 15, "700 to 1350 nm": 5.5}, "mean_interband_ε2_from_800_to_2500_nm": 27}, "ground_state": {"method": "r²SCAN", "program": "dft", "energy_above_hull_meV_per_atom": 0, "magnetic_order": "none"}, "notes_on_the_results": {"notes": ["The mean ε₁ first rises through zero at 0.55 eV, but with an ε₂ of 27 that is too damped to count as a plasmon. The lowest zero that is sharp, or has little loss, is the plasmon at 13.29 eV.", "Up to 8 eV, the mean ε₂ of the transitions between bands has local peaks of 32 at 1.0 eV, 17 at 3.6 eV, 17 at 4.7 eV and 5.0 at 7.4 eV. It first reaches 1 at 0.36 eV. A clear window, in which it stays under 1 just above the plasmon, is looked for only where the plasmon lies under 5 eV.", "Between 0.5 and 5 eV, a small sphere of it in water absorbs with its most prominent peak at 2.76 eV, where its cross-section for each volume is 17 μm² per μm³ and ε is 4.7 + 11i. By 5 eV that cross-section has risen further, to 37. The sphere's plasmon needs ε₁ near −3.5 and a small ε₂."]}, "run_times": {"this_property": ["r²SCAN single point with independent-particle optics (4 atoms, 1,024 k-points, 31 empty bands): 3.6 min on 4 vCPUs (AMD EPYC)."]}}